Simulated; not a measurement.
{"formula": "Lu2Ni2In", "space_group": "Cmmm", "property": "electric field gradients and quadrupole couplings", "method": {"name": "r²SCAN", "program": "our DFT code", "known_error": "In our tests on 74 crystals, 83 quadrupole couplings of various elements lay typically 10% from the measured ones, and within 25% four times in five, though small ones can be far off."}, "notes": ["The gradients are for atoms at rest. Vzz is the tensor's principal value of largest size. A coupling is the size of eQVzz/h, for the isotope's tabulated quadrupole moment Q (Stone, IAEA, INDC(NDS)-0833, 2021).", "Spin–orbit coupling is left out, which can move the gradients at and beside Lu and In. In our tests it moved some heavy elements' by next to nothing, and Bi's in Bi₂Se₃ by over half.", "The gradient at Ni is less sure than the known error says. In our repeats of gradients over 0.3 × 10²¹ V/m² that passed our other checks, our DFT code's and VASP's sizes differed by over a quarter at 17 of 48 sites of Ni and 12 of 44 of Ir, against 4% of all others."], "caution": "Some of these results are doubtful; see the notes after them.", "values": {"sites": {"Lu": {"Vzz_1e21_V_per_m2": -5.52, "asymmetry": 0.18, "isotope": "175Lu", "quadrupole_coupling_size_MHz": 466, "highest_NQR_line_MHz": 99.5}, "Ni": {"Vzz_1e21_V_per_m2": 5.46, "asymmetry": 0.56, "isotope": "61Ni", "quadrupole_coupling_size_MHz": 21.4, "highest_NQR_line_MHz": 11.2}, "In": {"Vzz_1e21_V_per_m2": -14.5, "asymmetry": 0.21, "Vzz_axis": "along b (towards a neighbouring Ni)", "isotope": "115In", "quadrupole_coupling_size_MHz": 271, "highest_NQR_line_MHz": 45.0}}}, "structure": {"cell": {"a": 3.842, "b": 13.957, "c": 3.55}, "sites": [["Lu", "4i", 0, 0.1394, 0], ["Ni", "4j", 0, 0.3012, 0.5], ["In", "2c", 0.5, 0, 0.5]], "relaxed_in": "r²SCAN", "starting_structure": "a calculated one from the Materials Project"}, "ground_state": {"method": "r²SCAN", "program": "our DFT code", "energy_above_hull_meV_per_atom": 0, "magnetic_order": "none"}, "notes_on_the_results": {"notes": ["By Löwdin's projections, In's p orbital along the axis of Vzz holds 0.92 electrons, and the two across it 0.77 each on average. These counts move charge from anions to cations, so they compare only between sites with like neighbours, and to about 0.03 electron. In our tests an imbalance of under 0.2 electron followed the gradient poorly.", "At Lu and Ni, a coarser mesh of k-points may change the gradient by up to a quarter, or by 0.04 × 10²¹ V/m² where it is small."]}, "run_times": {"this_property": ["Our DFT code, r²SCAN single point with electric field gradients (5 atoms, 4,116 k-points): 39 s on 16 vCPUs (AMD EPYC).", "Our DFT code, r²SCAN single point with electric field gradients (5 atoms, 1,872 k-points): 88 s on 4 vCPUs (Intel Xeon).", "Our DFT code, r²SCAN single point (5 atoms, 896 k-points): 40 s on 4 vCPUs (AMD EPYC).", "Together these used 19 vCPU-minutes."]}}